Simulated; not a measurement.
{"formula": "RbIn3Cr2O8(OH)6", "space_group": "R-3m", "property": "spin–orbit splittings at the band edges", "method": {"name": "r²SCAN with spin–orbit coupling", "program": "dft", "known_error": "In our tests on 11 semiconductors with no atom heavier than tellurium, r²SCAN's split-off energies were typically 5% under the measured ones (in Carrier and Wei, arXiv:cond-mat/0403409), while its gaps are usually too narrow, and its spin splittings have had only one test against measurement (Sakano et al., arXiv:1205.3005)."}, "notes": ["The bands, and so the gap, were made self-consistent with spin–orbit coupling, with no atom moved.", "The crystal has an inversion, which with time reversal keeps every level twofold, so no band's spins are split.", "Coordinates of k are in the reciprocal axes of the conventional cell.", "The remaining notes are on the crystal's structure and ground state.", "In a chromate or an alkali metal's vanadate, the gap in r²SCAN can be too wide, as four were by 15 to 23% in our tests."], "values": {"r²SCAN_gap_without_the_coupling_eV": 2.97, "r²SCAN_gap_with_the_coupling_eV": 2.96, "valence_top_at": "Γ", "conduction_bottom_at": "near k = (0, 0.31, 0.19)", "valence_spin_splitting_meV": 0, "valence_spin_splitting_coefficient_α_eV_Å": 0, "conduction_spin_splitting_meV": 0, "conduction_spin_splitting_coefficient_α_eV_Å": 0}, "structure": {"cell": {"a": 7.836, "c": 18.055}, "sites": [["Rb", "3a", 0, 0, 0], ["In", "9d", 0.5, 0, 0.5], ["Cr", "6c", 0, 0, 0.3142], ["O", "6c", 0, 0, 0.4041], ["O", "18h", 0.1137, 0.8863, 0.7181], ["O", "18h", 0.128, 0.872, 0.1349], ["H", "18h", 0.1385, 0.8615, 0.5512]], "relaxed_in": "r²SCAN", "starting_structure": "a calculated one from the Materials Cloud three-dimensional crystals database, as copied in the data set Massive Atomic Diversity"}, "ground_state": {"method": "r²SCAN", "program": "dft", "energy_above_hull_meV_per_atom": 1, "magnetic_order": "none"}, "notes_on_the_results": {"notes": ["Without the coupling, neither edge is a threefold level that lies clear of the other bands, so no split-off energy is given."]}, "run_times": {"this_property": ["r²SCAN+SOC single point with band energies (26 atoms, 3×3×3 k-mesh, with a search for the band edges over many further k-points): 11 s on 16 vCPUs (AMD EPYC)."]}}